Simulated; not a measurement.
{"material": "amorphous Ge₂₆Se₆₉Te₅", "family": "selector and phase-change alloys", "design": {"base": "Se", "second": "Ge", "second_percent": 26, "third": "Te", "third_percent": 5, "fourth": null, "fourth_percent": 0}, "nominal_atomic_percent": {"Ge": 26.0, "Se": 69.0, "Te": 5.0}, "method": "One cell of this glass, which learned potentials quenched from the melt and DFT then relaxed. One cell's values scatter about the glass's. The melts were cooled under a load, which was chosen to bring six trial glasses near their measured densities. So fast a quench leaves more disorder than a real glass has, and the composition may really crystallise or unmix. VASP then calculated the cells in r²SCAN+rVV10 at one k-point, without spin. A cell counts as relaxed if no force is over 0.15 eV/Å. A learned potential proposes how the ions follow a strain or a field, and directions in which it slides are pinned. That can leave one cell's modulus a fifth too high. The moduli are Voigt's averages, an upper bound. Neighbours are counted within 0.4 Å of the sum of their covalent radii but not across four-membered rings, and their means are over the atoms. The mean bond length averages each kind of bond's median. The formation energy is from the elements' crystals and molecules, whose runs had their own cutoff and k-meshes, with no correction. The electrons' responses are plain r²SCAN's. The spectrum is of independent electrons on a finer mesh, with the empty bands raised by HSE06's shift. Tauc's line is fitted where α is 100,000 to 400,000 per cm. The index is at 1550 nm, from that spectrum alone. The index leaves out the defects' absorption, below the Tauc gap or under 0.25 eV in r²SCAN. A nearly gapless cell's index can be a fifth from the others'.", "check_against_measurements": {"summary": "Against measurements on chalcogenide films and glasses, this method's mean error, and its root-mean-square error in a change, were: density 3% low and 4% (32 cases, and 1 with no value); Young's modulus 14% low and 20% (32 cases); index 7% high and 11% (18 cases); dielectric constant κ 4% high and 24% (8 cases, and 2 with no value); Tauc gap 22% low and 29% (27 cases). Over amorphous materials of all sorts, they were 1% high and 2% for 50 bond lengths, and 1% high and 13% for 53 coordination numbers. Between like materials the Tauc gap did no better than predicting no change. There were too few cases to judge dielectric constant κ. No formation energy or thermal conductivity was compared.", "properties": {"density": {"bar": "met", "least_change_taken_as_resolved": "10%"}, "Young's modulus": {"bar": "missed, with an error in a change of 20%, against a bar of 13% and 44% for predicting no change", "least_change_taken_as_resolved": "22%"}, "refractive index": {"bar": "missed, with an error in a change of 11%, against a bar of 3.5% and 22% for predicting no change", "least_change_taken_as_resolved": "13%"}, "mean bond length": {"bar": "missed, with an error in a change of 2.7% among films, against a bar of 2% and 22% for predicting no change", "least_change_taken_as_resolved": "4%"}, "mean coordination number": {"bar": "missed, with an error in a change of 13% (15% among films), against a bar of 10% and 69% for predicting no change", "least_change_taken_as_resolved": "17%"}}, "failed": {"Tauc gap, between like materials": "an error in a change of 29%, against a bar of 9% and 24% for predicting no change"}}, "atoms_in_the_cell": {"Ge": 26, "Se": 69, "Te": 5}, "density_g_per_cm3": 4.26, "youngs_modulus_gpa": 14.856, "mean_coordination": 2.52, "mean_bond_length_angstrom": 2.393, "formation_energy_ev_per_atom": -0.154, "bulk_modulus_gpa": 10.333, "shear_modulus_gpa": 5.894, "failures": [], "structure_from_the_learned_potential": {"cubic_cell_side_angstrom": 14.479, "positions_angstrom": {"Ge": [[6.007, 6.525, 0.581], [9.918, 9.552, 7.97], [12.074, 0.853, 2.164], [0.24, 5.181, 13.264], [12.133, 5.265, 4.782], [1.957, 1.757, 9.11], [0.472, 7.865, 3.28], [11.611, 11.788, 10.556], [8.054, 5.875, 13.76], [0.366, 14.35, 1.518], [9.36, 10.567, 2.051], [8.153, 11.957, 5.36], [1.234, 11.183, 2.71], [2.736, 12.516, 14.276], [9.209, 2.823, 12.165], [9.164, 11.577, 13.22], [12.018, 1.97, 5.548], [5.885, 0.199, 4.571], [5.824, 7.458, 11.623], [5.745, 3.663, 4.492], [11.633, 5.316, 12.962], [1.555, 4.972, 10.003], [4.078, 7.313, 9.14], [5.281, 0.545, 10.602], [9.552, 6.044, 6.679], [5.554, 12.439, 13.19]], "Se": [[11.026, 1.964, 7.69], [13.321, 6.956, 12.457], [8.149, 7.322, 11.892], [13.814, 9.943, 3.505], [1.748, 7.316, 9.794], [12.738, 13.418, 0.923], [1.307, 5.606, 0.88], [7.384, 2.743, 3.047], [3.226, 9.696, 7.249], [10.424, 4.575, 11.088], [1.033, 9.689, 6.501], [11.373, 7.232, 3.727], [13.526, 11.25, 11.874], [4.655, 7.86, 13.639], [2.074, 0.156, 7.337], [13.736, 6.381, 1.843], [5.158, 5.572, 10.301], [7.342, 3.643, 13.357], [6.427, 2.452, 9.766], [1.885, 0.244, 14.247], [10.713, 9.587, 10.203], [9.956, 13.11, 11.569], [13.792, 4.3, 9.709], [10.425, 9.547, 13.44], [8.201, 4.139, 7.093], [10.269, 2.095, 1.222], [3.127, 10.0, 3.492], [2.777, 3.83, 8.302], [13.053, 3.578, 13.69], [10.374, 1.191, 13.481], [1.0, 11.021, 0.37], [10.048, 11.007, 4.291], [8.637, 7.567, 8.218], [4.883, 1.927, 5.848], [3.064, 1.142, 11.113], [0.707, 6.776, 5.411], [8.149, 14.331, 5.278], [8.568, 1.626, 10.188], [7.232, 9.61, 1.461], [6.391, 7.709, 2.606], [7.06, 10.799, 12.441], [2.545, 8.132, 2.161], [2.211, 4.437, 12.216], [5.462, 13.257, 9.003], [6.241, 0.179, 12.756], [1.302, 13.389, 3.487], [5.983, 0.993, 2.304], [4.699, 12.728, 5.227], [11.867, 9.627, 6.573], [5.169, 9.171, 10.124], [10.199, 5.999, 0.285], [14.206, 1.998, 9.953], [11.394, 9.797, 1.08], [14.148, 2.054, 2.084], [12.429, 12.903, 8.649], [9.143, 6.754, 4.411], [8.373, 11.349, 7.695], [3.511, 11.78, 12.178], [6.202, 11.206, 4.244], [4.799, 12.366, 0.982], [4.677, 4.583, 1.1], [11.798, 14.425, 4.369], [10.816, 3.441, 4.111], [6.469, 5.353, 6.0], [14.286, 2.684, 6.082], [11.824, 5.563, 7.122], [8.931, 12.617, 0.868], [4.212, 7.552, 6.795], [4.062, 4.927, 3.326]], "Te": [[13.622, 8.751, 8.27], [10.272, 13.997, 7.765], [0.425, 10.812, 9.803], [2.972, 12.772, 8.781], [0.108, 4.451, 4.257]]}}, "structure_relaxed_by_dft": {"cubic_cell_side_angstrom": 14.595, "positions_angstrom": {"Ge": [[6.13, 6.616, 0.61], [9.655, 9.635, 8.051], [12.277, 0.918, 2.245], [0.273, 5.266, 13.53], [12.354, 5.298, 5.052], [1.938, 1.763, 9.233], [0.643, 8.114, 3.355], [11.511, 11.803, 10.606], [8.131, 5.921, 13.887], [0.398, 14.49, 1.425], [9.499, 10.671, 2.051], [8.163, 12.058, 5.221], [1.363, 11.311, 2.54], [2.728, 12.646, 14.209], [9.301, 2.848, 12.375], [9.224, 11.729, 13.327], [12.122, 1.928, 5.654], [5.92, 0.168, 4.552], [5.916, 7.483, 11.679], [5.79, 3.638, 4.47], [11.756, 5.351, 13.208], [1.607, 5.05, 10.154], [4.157, 7.322, 9.167], [5.334, 0.496, 10.606], [9.577, 6.113, 6.805], [5.596, 12.545, 13.195]], "Se": [[11.065, 1.839, 7.786], [13.434, 7.014, 12.733], [8.244, 7.239, 11.928], [14.038, 10.166, 3.378], [1.802, 7.348, 9.659], [12.843, 13.584, 0.957], [1.359, 5.615, 1.061], [7.414, 2.696, 3.025], [3.8, 9.821, 6.95], [10.61, 4.542, 11.308], [1.383, 9.819, 6.539], [11.594, 7.277, 3.999], [13.456, 11.086, 11.747], [4.79, 7.911, 13.726], [1.989, 0.196, 7.413], [13.986, 6.425, 2.145], [5.221, 5.586, 10.388], [7.409, 3.68, 13.518], [6.606, 2.375, 9.808], [1.784, 0.228, 14.146], [10.075, 9.893, 10.366], [10.235, 13.332, 11.885], [13.96, 4.343, 9.858], [10.331, 9.602, 13.577], [8.261, 4.155, 7.109], [10.477, 2.233, 1.358], [3.287, 10.135, 3.242], [2.796, 3.836, 8.472], [13.193, 3.667, 14.031], [10.399, 1.217, 13.774], [1.01, 11.138, 0.211], [10.137, 11.115, 4.283], [8.434, 7.592, 8.252], [4.889, 1.903, 5.815], [3.126, 1.111, 11.178], [0.973, 7.64, 5.717], [8.216, 14.45, 5.162], [8.726, 1.608, 10.381], [7.338, 9.74, 1.498], [6.558, 7.808, 2.629], [7.147, 10.959, 12.427], [2.622, 8.201, 2.04], [2.253, 4.606, 12.409], [5.387, 13.386, 8.911], [6.301, 0.163, 12.759], [1.528, 13.521, 3.285], [5.994, 0.957, 2.275], [4.771, 12.792, 5.2], [11.694, 9.437, 6.845], [5.24, 9.194, 10.166], [10.253, 6.071, 0.352], [14.419, 2.099, 10.342], [11.486, 9.915, 0.991], [14.404, 2.025, 2.232], [12.264, 12.807, 8.603], [9.333, 6.8, 4.496], [8.122, 11.415, 7.543], [3.572, 11.932, 12.121], [6.254, 11.417, 3.954], [4.779, 12.52, 0.851], [4.766, 4.689, 1.135], [11.883, 14.538, 4.4], [11.009, 3.504, 4.264], [6.549, 5.327, 5.961], [14.293, 2.691, 6.386], [11.794, 5.505, 7.38], [8.902, 12.702, 0.88], [4.461, 7.614, 6.799], [4.161, 5.032, 3.358]], "Te": [[13.13, 8.365, 8.63], [10.173, 14.048, 7.776], [0.048, 10.48, 9.536], [2.916, 12.845, 8.718], [0.18, 4.533, 4.67]]}}, "run_times": ["melt and quench on a learned NEP in LAMMPS, and an anneal on PET-MAD-S 1.6, 6 runs (100 atoms): 818 to 937 s each on 4 vCPUs (AMD EPYC, Intel Xeon).", "r²SCAN+rVV10 relaxation in VASP, 6 runs (100 atoms): 392 to 1,529 s each on 16 vCPUs (AMD EPYC, Intel Xeon).", "r²SCAN response to a field in VASP, 4 runs (100 atoms): 997 to 1,492 s each on 16 vCPUs (AMD EPYC, Intel Xeon).", "r²SCAN+rVV10 force constants in VASP, 4 runs (100 atoms): 456 to 1,003 s each on 16 vCPUs (AMD EPYC, Intel Xeon).", "r²SCAN+rVV10 elastic constants in VASP, 6 runs (100 atoms): 509 to 1,298 s each on 16 vCPUs (AMD EPYC, Intel Xeon).", "HSE06 levels in VASP, 4 runs (100 atoms): 143 to 209 s each on 16 vCPUs (AMD EPYC).", "r²SCAN optical spectrum in VASP, 4 runs (100 atoms): 423 to 644 s each on 16 vCPUs (AMD EPYC, Intel Xeon)."]}